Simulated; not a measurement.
{"formula": "Mn2ZrS4", "space_group": "P4_122", "property": "magnetic ground state among collinear orders", "method": {"name": "r²SCAN", "program": "dft", "known_error": "On insulators without a U in our tests, it told rightly whether a magnet has a net moment or is an antiferromagnet in 124 of 135, missed measured ordered moments by 0.4 μB on average, and gave an order to 9 of 22 that really have none. Its competing phases and elements may have used any of our builds. Put on one zero, their energies agreed within 0.13 meV per atom in nine of ten, but about one magnetic run in fifty ended in another state."}, "notes": ["The moments are spins alone, and a site's is that within a sphere whose radius is about 0.4 of its atom's shortest bond.", "A label such as Mn1 counts that element's sites, in the structure's order."], "caution": "Some of these results are doubtful; see the notes after them.", "structure": {"cell": {"a": 7.469, "c": 10.508}, "sites": [["Mn", "4a", 0, 0.2458, 0], ["Mn", "4c", 0.2497, 0.2497, 0.375], ["Zr", "4b", 0.5, 0.2336, 0], ["S", "8d", 0.0104, 0.2484, 0.7558], ["S", "8d", 0.2534, 0.4857, 0.9942]], "relaxed_in": "r²SCAN", "starting_structure": "a calculated one from the Alexandria database"}, "values": {"magnetic_order": "ferrimagnetic", "kind_of_order_is_decided_in_this_method": true, "net_moment_μB_per_formula_unit": 0.0, "site_moments_μB": {"Mn1": 4.29, "Mn2": -4.11, "Zr": -0.04}, "list_of_orders": [{"order": "the ground state's order (spins opposed in none of the Mn1–Mn1 pairs at 3.72 Å, all of the Mn1–Mn2 pairs at 4.38 Å and all at 4.43 Å)", "energy_meV_per_magnetic_atom": -88}, {"order": "spins opposed in none of the Mn1–Mn1 pairs at 3.72 Å, 3/4 of the Mn1–Mn2 pairs at 4.38 Å and 3/4 at 4.43 Å", "energy_meV_per_magnetic_atom": -70}, {"order": "spins opposed in half of the Mn1–Mn1 pairs at 3.72 Å, 3/4 of the Mn1–Mn2 pairs at 4.38 Å and 3/4 at 4.43 Å", "energy_meV_per_magnetic_atom": -70}, {"order": "spins opposed in all of the Mn1–Mn1 pairs at 3.72 Å, half of the Mn1–Mn2 pairs at 4.38 Å and half at 4.43 Å", "energy_meV_per_magnetic_atom": -60}, {"order": "parallel spins", "energy_meV_per_magnetic_atom": 0}]}, "ground_state": {"method": "r²SCAN", "program": "dft", "energy_above_hull_meV_per_atom": 21}, "notes_on_the_results": {"notes": ["By their coarse meshes of k-points, the list's energies can be several meV off.", "Spins are parallel out to 3.69 Å, and opposed in all of the Mn1–Mn2 pairs at 4.35 Å and in all at 4.40 Å.", "This is the lowest state found from 30 collinear starts. The list's distances and energies, per Mn, are from rougher runs with fewer k-points, on the structure relaxed from parallel spins. With the two compared states relaxed and with the full k-points, this state lies 94 meV per Mn below parallel spins. The list leaves out further states, from −67 up.", "Without a U, the gap in r²SCAN of a compound with moments on an open d shell can be several times too narrow."]}}